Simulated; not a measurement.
{"material": "Pnnm NiSb₂(110) on P6₃mc MoN(10-10)", "family": "joints between two conductors", "design": {"substrate": "MoN", "film": "NiSb2", "fit": 1}, "method": "One abrupt interface between two stoichiometric slabs in vacuum, at 0 K, with the film strained to the substrate. Indices are on the axes of each space group's standard setting. Each crystal was relaxed beforehand in r²SCAN+rVV10 in VASP. The learned potential PET-MAD ranked its faces and endings, and with D3 chose the arrangement, and but for magnetic metals and some other magnets set the film's thinning and inner displacements and each slab's far face, which DFT holds as they are. r²SCAN+rVV10 in our DFT code (PAW, 480 eV, dipole correction) relaxed up to 6 Å on each side of the interface, and the same atoms of each slab alone, for up to three pairs of endings. The values are those of the pair with the highest work of separation less the cost of its two cuts, which is the potential's less what the bare slabs gain in DFT.", "check_against_measurements": {"summary": "The works were compared with published values for 30 pairs. The 6 pairs of solid elements, whose values rest on estimated surface energies, were 0.27 J/m² off (root mean square), but the 24 of a metal on a carbide, nitride or boride, mostly measured as liquid drops and then raised by 28% (the median by which the solid metals' calculated surface energies exceed their liquids' measured surface tensions), were 1.3 J/m² too high on average, and their differences hardly beat predicting none (1.15 against 1.26 J/m²). The work functions of 41 faces, nearly all of elements, were 0.31 eV off, and 0.11 eV too low on average. Works between other compounds, and the distance, are unchecked. About a fifth of the library was added after this comparison: most of its magnets, ordered alloys and semimetals, every crystal of over 24 atoms, and those with Pr, Nd or a noble gas.", "properties": {"work of separation": {"bar": "missed, with an error in a change of 1.18 J/m², against a bar of 0.45 and 1.44 for predicting no change", "least_change_taken_as_resolved": "1.45 J/m²"}, "contact potential": {"bar": "missed, with an error in a change of 0.41 eV, against a bar of 0.30 and 0.82 for predicting no change", "least_change_taken_as_resolved": "0.45 eV"}}}, "warnings": ["Nothing tests how far the two crystals would react in time, or whether this interface could be grown. Other faces, endings or oxygen contents can give very different values."], "substrate": {"formula": "MoN", "space_group": "P6_3mc", "lattice_lengths_A": [5.733, 5.733, 5.637], "face": "(10-10)", "cells_in_the_ending": 1, "outer_planes_before_relaxing": "N₂, Mo₄ at 0.8 Å, N₂ at 1.7 Å, N₂ at 2.5 Å", "on_the_relaxed_bare_face": "each element's outermost atom lies at a depth of 0.0 Å for N and 0.8 Å for Mo", "bare_work_function_eV": 4.45}, "film": {"formula": "NiSb2", "space_group": "Pnnm", "lattice_lengths_A": [5.172, 6.294, 3.848], "face": "(110)", "cells_in_the_ending": 1, "outer_planes_before_relaxing": "Sb, Ni₂ at 0.6 Å, Sb at 1.1 Å, Sb at 2.2 Å", "on_the_relaxed_bare_face": "each element's outermost atom lies at a depth of 0.0 Å for Sb and 0.6 Å for Ni", "note": "The lattice lengths are the unstrained crystal's, and the bare levels the strained film's.", "bare_work_function_eV": 4.78}, "fit": "2 cells of NiSb₂(110) on 2 of MoN(10-10), with [1-10] along [1-213], in 64.6 Å² and 132 atoms; the film is strained by +4.6% and −1.4% in the plane and −1.0% along its normal", "values": {"work_of_separation_J_per_m2": 2.21, "shortest_distance_across_A": 1.94, "contact_potential_eV": 0.33}, "standard_errors": {"work_of_separation_J_per_m2": 0.01, "contact_potential_eV": 0.01}, "definitions": {"work_of_separation_J_per_m2": "The energy to part the interface into two relaxed slabs, with the film still strained.", "shortest_distance_across_A": "The shortest distance between an atom of the substrate and one of the film.", "contact_potential_eV": "The film's work function less the substrate's, on the bare faces that join.", "standard_errors": "Rough allowances for tied endings, a field in a slab, charge in r²SCAN's bands or a semimetal's gap on the k-mesh. They aren't statistical, and leave out the method's own error."}, "search": ["the learned potential PET-MAD, with D3's dispersion, relaxed 96 placings of 6 pairs of endings, and has a work of separation of 2.26 J/m² for this one", "MoN ends, before relaxing and in one cell of its face, in N₂, Mo₄ at 0.8 Å, N₂ at 1.7 Å, N₂ at 2.5 Å", "NiSb₂ ends, before relaxing and in one cell of its face, in Sb, Ni₂ at 0.6 Å, Sb at 1.1 Å, Sb at 2.2 Å"], "other_endings": ["in the same DFT with MoN ending in another arrangement of the same planes, which ranks 0.01 J/m² behind: contact potential +0.34 eV and work of separation 2.19 J/m², with a bare work function of 4.44 eV for MoN and Ni–N nearest across (its joined cell's furthest atom, of Sb, moved 0.71 Å)", "in the same DFT with NiSb₂ ending in Sb, Sb at 1.1 Å, Ni₂ at 1.7 Å, Sb at 2.2 Å, which ranks 0.58 J/m² behind: contact potential +0.01 eV and work of separation 1.57 J/m², with a bare work function of 4.46 eV for NiSb₂ and Ni–N nearest across (its joined cell's furthest atom, of Sb, moved 1.25 Å; less sure, for a rearranged joined cell)", "another pair of endings ties with the first, in this ranking or in the potential's alone, so its values could have come first"], "bonding": "shortest distance across 1.94 Å (Ni–N, the film's atom first); contacts within 1.17 times their covalent radii and 0.7 Å of both atoms' shortest: Ni–N 4.6 per nm² at 1.94–1.96 Å, Sb–N 1.5 per nm² at 2.11 Å, Ni–Mo 4.6 per nm² at 2.64–2.90 Å, Sb–Mo 7.7 per nm² at 2.77–3.37 Å", "structure": {"cell_A": [[5.637, 5.733, 0.0], [-5.637, 5.733, 0.0], [0.0, 0.0, 40.32]], "symbols": "N N Mo Mo Mo Mo N N N N Mo Mo Mo Mo N N N N Mo Mo Mo Mo N N N N Mo Mo Mo Mo N N N N Mo Mo Mo Mo N N N N Mo Mo Mo Mo N N N N Mo Mo Mo Mo N N N N Mo Mo Mo Mo N N N N Mo Mo Mo Mo N N N N Mo Mo Mo Mo N N N N Mo Mo Mo Mo N N N N Mo Mo Mo Mo N N Sb Sb Sb Ni Ni Sb Sb Sb Sb Ni Ni Sb Sb Sb Sb Ni Ni Sb Sb Sb Sb Ni Ni Sb Sb Sb Sb Ni Ni Sb Sb Sb Sb Ni Ni Sb", "substrate_atoms": 96, "positions_from_the_learned_potential_A": [[-1.42, 7.16, 7.42], [4.21, 4.3, 7.42], [-2.69, 5.73, 8.12], [-2.75, 8.59, 8.2], [-0.1, 8.6, 8.15], [5.58, 5.73, 8.21], [-4.23, 7.16, 8.63], [1.41, 4.3, 8.63], [-1.36, 8.59, 9.74], [-1.49, 5.73, 9.72], [0.03, 4.37, 10.46], [0.03, 1.35, 10.46], [-2.85, 7.25, 10.52], [2.79, 4.21, 10.52], [1.3, 2.86, 11.33], [-4.19, 5.73, 11.33], [-1.38, 10.03, 12.14], [-1.38, 7.17, 12.15], [-2.81, 8.6, 12.87], [-2.84, 5.73, 13.0], [-0.03, 5.73, 13.0], [0.01, 2.87, 13.13], [1.46, 4.3, 13.83], [-4.18, 7.17, 13.83], [4.27, 5.73, 14.65], [-1.54, 8.6, 14.66], [0.01, 1.55, 15.42], [0.01, 4.18, 15.42], [2.83, 4.42, 15.55], [-2.81, 7.05, 15.55], [1.29, 5.73, 16.3], [1.48, 2.86, 16.32], [-1.41, 7.18, 17.14], [-1.32, 10.03, 17.15], [-2.83, 5.7, 17.87], [2.86, 2.94, 18.04], [0.02, 8.52, 18.0], [-0.03, 0.07, 18.07], [-4.17, 7.17, 18.74], [1.39, 4.31, 18.71], [-1.34, 8.65, 19.67], [-1.49, 5.79, 19.61], [0.03, 4.48, 20.32], [0.04, 1.35, 20.29], [-2.81, 7.32, 20.4], [2.77, 4.24, 20.36], [1.27, 2.88, 21.05], [-4.22, 5.79, 21.16], [4.21, 7.16, 7.42], [-1.43, 4.3, 7.42], [2.94, 5.73, 8.12], [-2.75, 2.86, 8.2], [-0.1, 2.87, 8.15], [-0.06, 5.73, 8.21], [1.4, 7.16, 8.63], [1.41, 10.03, 8.63], [-1.36, 2.86, 9.74], [4.15, 5.73, 9.72], [0.03, 10.11, 10.46], [0.03, 7.08, 10.46], [2.78, 7.25, 10.52], [-2.85, 4.21, 10.52], [1.3, 8.6, 11.33], [1.45, 5.73, 11.33], [-1.38, 4.3, 12.14], [-1.38, 1.43, 12.15], [-2.81, 2.87, 12.87], [2.79, 5.73, 13.0], [5.61, 5.73, 13.0], [0.01, 8.6, 13.13], [-4.18, 4.3, 13.83], [1.46, 7.17, 13.83], [-1.36, 5.73, 14.65], [-1.54, 2.87, 14.66], [0.01, 7.28, 15.42], [0.01, 9.92, 15.42], [-2.81, 4.42, 15.55], [2.83, 7.05, 15.55], [-4.37, 5.73, 16.3], [1.48, 8.6, 16.33], [-1.43, 1.45, 17.14], [-1.33, 4.32, 17.14], [2.82, 5.67, 17.89], [-2.78, 2.95, 18.06], [0.01, 2.82, 17.96], [-0.01, 5.82, 18.07], [1.5, 7.17, 18.78], [1.37, 10.05, 18.78], [-1.34, 2.91, 19.69], [4.12, 5.79, 19.66], [0.01, 10.22, 20.42], [0.02, 7.12, 20.4], [2.78, 7.36, 20.41], [-2.85, 4.22, 20.42], [1.35, 8.68, 21.18], [1.52, 5.76, 21.12], [-3.39, 5.43, 32.9], [0.22, 9.12, 32.25], [-0.19, 5.81, 31.42], [-2.67, 6.19, 30.65], [1.54, 7.6, 30.61], [-2.35, 3.67, 30.27], [-0.0, 8.91, 29.08], [-1.94, 6.94, 28.4], [-2.37, 3.63, 27.3], [0.74, 9.71, 26.77], [-0.64, 5.39, 26.83], [1.1, 7.17, 26.41], [-2.18, 6.64, 25.26], [-4.16, 4.63, 24.47], [0.88, 7.13, 23.62], [-1.47, 7.33, 22.84], [2.52, 8.72, 22.75], [-1.32, 4.81, 22.7], [-0.57, 2.57, 32.9], [3.04, 6.25, 32.25], [2.63, 2.94, 31.42], [0.15, 3.32, 30.65], [4.35, 4.73, 30.61], [0.47, 0.8, 30.27], [2.82, 6.05, 29.08], [0.88, 4.07, 28.4], [0.44, 0.76, 27.3], [3.61, 6.83, 26.66], [2.18, 2.56, 26.74], [3.91, 4.33, 26.09], [0.54, 3.87, 25.14], [-1.39, 1.72, 24.18], [4.08, 4.21, 22.98], [1.43, 4.8, 22.83], [0.2, 0.23, 22.71], [1.74, 2.14, 22.99]], "relaxed_positions_A": [[-1.42, 7.16, 7.42], [4.21, 4.3, 7.42], [-2.69, 5.73, 8.12], [-2.75, 8.59, 8.2], [-0.1, 8.6, 8.15], [5.58, 5.73, 8.21], [-4.23, 7.16, 8.63], [1.41, 4.3, 8.63], [-1.36, 8.59, 9.74], [-1.49, 5.73, 9.72], [0.03, 4.37, 10.46], [0.03, 1.35, 10.46], [-2.85, 7.25, 10.52], [2.79, 4.21, 10.52], [1.3, 2.86, 11.33], [-4.19, 5.73, 11.33], [-1.38, 10.03, 12.14], [-1.38, 7.17, 12.15], [-2.81, 8.6, 12.87], [-2.84, 5.73, 13.0], [-0.03, 5.73, 13.0], [0.01, 2.87, 13.13], [1.46, 4.3, 13.83], [-4.18, 7.17, 13.83], [4.27, 5.73, 14.65], [-1.54, 8.6, 14.66], [0.01, 1.55, 15.42], [0.01, 4.18, 15.42], [2.83, 4.42, 15.55], [-2.81, 7.05, 15.55], [1.29, 5.74, 16.31], [1.46, 2.87, 16.32], [-1.38, 7.17, 17.14], [-1.36, 10.01, 17.14], [-2.81, 5.74, 17.88], [2.81, 2.86, 18.01], [-0.01, 8.57, 18.0], [-0.02, -0.02, 18.09], [-4.22, 7.15, 18.75], [1.43, 4.31, 18.74], [-1.36, 8.6, 19.67], [-1.48, 5.74, 19.62], [0.02, 4.42, 20.32], [0.0, 1.31, 20.29], [-2.82, 7.25, 20.4], [2.78, 4.2, 20.37], [1.28, 2.82, 21.09], [-4.25, 5.76, 21.2], [4.21, 7.16, 7.42], [-1.43, 4.3, 7.42], [2.94, 5.73, 8.12], [-2.75, 2.86, 8.2], [-0.1, 2.87, 8.15], [-0.06, 5.73, 8.21], [1.4, 7.16, 8.63], [1.41, 10.03, 8.63], [-1.36, 2.86, 9.74], [4.15, 5.73, 9.72], [0.03, 10.11, 10.46], [0.03, 7.08, 10.46], [2.78, 7.25, 10.52], [-2.85, 4.21, 10.52], [1.3, 8.6, 11.33], [1.45, 5.73, 11.33], [-1.38, 4.3, 12.14], [-1.38, 1.43, 12.15], [-2.81, 2.87, 12.87], [2.79, 5.73, 13.0], [5.61, 5.73, 13.0], [0.01, 8.6, 13.13], [-4.18, 4.3, 13.83], [1.46, 7.17, 13.83], [-1.36, 5.73, 14.65], [-1.54, 2.87, 14.66], [0.01, 7.28, 15.42], [0.01, 9.92, 15.42], [-2.81, 4.42, 15.55], [2.83, 7.05, 15.55], [-4.36, 5.73, 16.32], [1.47, 8.6, 16.34], [-1.38, 1.44, 17.15], [-1.37, 4.3, 17.14], [2.83, 5.72, 17.9], [-2.83, 2.88, 18.04], [-0.01, 2.87, 17.98], [0.0, 5.75, 18.09], [1.45, 7.16, 18.8], [1.41, 10.04, 18.8], [-1.36, 2.88, 19.7], [4.11, 5.73, 19.66], [-0.01, 10.16, 20.41], [0.0, 7.09, 20.4], [2.78, 7.31, 20.4], [-2.85, 4.19, 20.42], [1.36, 8.63, 21.22], [1.49, 5.72, 21.15], [-3.41, 5.4, 32.96], [0.2, 9.08, 32.31], [-0.22, 5.78, 31.48], [-2.69, 6.16, 30.71], [1.51, 7.57, 30.67], [-2.37, 3.64, 30.32], [-0.03, 8.88, 29.14], [-1.96, 6.9, 28.46], [-2.4, 3.59, 27.36], [0.72, 9.68, 26.82], [-0.67, 5.36, 26.88], [1.07, 7.14, 26.47], [-2.2, 6.6, 25.32], [-4.18, 4.61, 24.51], [0.88, 7.16, 23.65], [-1.49, 7.33, 22.88], [2.54, 8.72, 22.76], [-1.34, 4.82, 22.7], [-0.6, 2.53, 32.96], [3.02, 6.22, 32.31], [2.6, 2.91, 31.48], [0.13, 3.29, 30.71], [4.33, 4.7, 30.67], [0.45, 0.77, 30.32], [2.79, 6.01, 29.14], [0.86, 4.04, 28.46], [0.42, 0.73, 27.36], [3.59, 6.8, 26.73], [2.15, 2.51, 26.8], [3.88, 4.3, 26.2], [0.53, 3.84, 25.21], [-1.39, 1.72, 24.27], [4.03, 4.2, 23.02], [1.39, 4.83, 22.88], [0.17, 0.21, 22.73], [1.7, 2.12, 23.03]], "largest_force_eV_per_A": 0.079}, "run_times": ["structure search with the learned potential PET-MAD and D3 (132 atoms): 626 s on 16 vCPUs (AMD EPYC).", "r²SCAN+rVV10 relaxation of a slab in our DFT code, 7 runs (36 to 132 atoms): 45 to 667 s each on 16 vCPUs (AMD EPYC, Intel Xeon).", "r²SCAN+rVV10 single point of a slab in our DFT code, 7 runs (36 to 132 atoms): 39 to 278 s each on 16 vCPUs (AMD EPYC, Intel Xeon)."]}